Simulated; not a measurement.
{"formula": "YCoAs2", "space_group": "P4/nmm", "property": "plasma frequency and Fermi velocity", "method": {"name": "r²SCAN", "program": "The DFT code and BoltzTraP2 26.3.1", "known_error": "In our tests on 28 metals, its plasma frequencies missed the measured ones by 13% in the median and were mostly too high, most of all in the magnets Fe and FeSn, at 1.7 and 2.6 times the measured."}, "notes": ["BoltzTraP2 interpolated the bands from 1200 irreducible k-points. The sums over the Fermi surface are at 300 K, without spin–orbit coupling. The plasma frequency is Drude's, unscreened. All electrons are taken to have one mean free path λ, which isn't calculated. Correlations that make electrons heavier are left out.", "These are the figures of the magnetic order that is given, and can change much with that order.", "The remaining notes are on the crystal's structure and ground state.", "r²SCAN puts the magnetic metals Cr, Fe and Co too low in energy beside many of their compounds, so one that has been made can seem unstable, most of all where that element is among its competing phases.", "r²SCAN can give a metal moments that are too large, or that the real one lacks, and can choose the wrong order."], "caution": "The crystal's structure or ground state is in some doubt; see the notes after the results.", "values": {"plasma_frequency_eV": 3.68, "rms_fermi_velocity_1e5_m_per_s": 4.18, "resistivity_times_mean_free_path_1e-16_ohm_m2": 17.6, "lowest_plasma_frequency_eV": 1.98, "highest_plasma_frequency_eV": 4.28, "resistivity_times_mean_free_path_along_best_axis_1e-16_ohm_m2": 13.5, "resistivity_times_mean_free_path_along_worst_axis_1e-16_ohm_m2": 46.3}, "structure": {"origin_choice": 2, "cell": {"a": 3.935, "c": 9.383}, "sites": [["Y", "2c", 0.25, 0.25, 0.26], ["Co", "2a", 0.75, 0.25, 0], ["As", "2b", 0.75, 0.25, 0.5], ["As", "2c", 0.25, 0.25, 0.8671]], "relaxed_in": "r²SCAN", "starting_structure": "a calculated one from the Alexandria database"}, "ground_state": {"method": "r²SCAN", "program": "dft", "energy_above_hull_meV_per_atom": 130, "magnetic_order": "antiferromagnetic", "kind_of_order_is_decided_in_this_method": false}, "notes_on_the_results": {"notes": ["The plasma frequency is 4.28 eV in the ab plane and 1.98 along c, with a root mean square of 3.68. On their own k-mesh, these sums have 0.54 states per eV and atom at the Fermi level.", "The resistivity times λ is 13.5 × 10⁻¹⁶ Ω m² in the ab plane and 46.3 along c, with a harmonic mean of 17.6.", "The remaining notes are on the crystal's structure and ground state.", "The magnetic order is undecided, since the lowest states are too close to rank with confidence."]}, "run_times": {"this_property": ["r²SCAN single point with band energies, 11 runs (16 atoms, 392 k-points, spin-polarised): from 23 s (bands at 98 k-points) to 1.8 min (bands at 320 k-points) on 16 vCPUs, summing to 15 min.", "BoltzTraP2, band interpolation and Boltzmann transport, 5 runs (16 atoms, 18 bands): from 5 s (44 irreducible k-points) to 17 s (1,200 irreducible k-points) on 4 vCPUs (AMD EPYC), summing to 48 s.", "Together these used 4.1 vCPU-hours."]}}